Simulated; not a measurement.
{"formula": "Bi8S3", "space_group": "R-3m", "property": "relaxed structure and formation energy", "method": {"name": "r²SCAN+rVV10", "program": "dft", "known_error": "On layered crystals in our tests, it missed measured formation enthalpies by 0.08 eV per atom and volumes by 1.9% on average. Its competing phases and elements may have used one too. Put on one zero, their energies agreed within 0.13 meV per atom in nine of ten, but about one magnetic run in fifty ended in another state."}, "notes": ["The hull is built from a list of measured and predicted phases of these elements, in the same method. Most of those were relaxed by a learned potential and then loosely by DFT, which in a few left the potential's cell as it was.", "Without spin–orbit coupling, which lowers free atoms of Tl, Pb, Bi and Po, the cohesive energy is too high.", "A label such as Bi1 counts that element's sites, in the structure's order.", "The formation energy is relative to rhombohedral Bi and orthorhombic S₈.", "Our list of phases has no other structure of this formula, so none was compared."], "caution": "Some of these results are doubtful; see the notes after them.", "values": {"formation_energy_eV_per_atom": -0.17, "energy_above_hull_meV_per_atom": 37, "cohesive_energy_eV_per_atom": 2.86, "band_gap_eV": 0.0, "states_at_fermi_level_per_eV_per_atom": null, "unenhanced_sommerfeld_coefficient_mJ_per_K2_per_mol_of_atoms": null, "density_g_per_cm3": 8.67, "volume_Å3_per_atom": 30.8, "magnetic_order": "none", "formation_energy_with_spin_orbit_eV_per_atom": -0.132, "band_gap_with_spin_orbit_eV": 0.0, "states_at_fermi_level_with_spin_orbit_per_eV_per_atom": null, "dimensions_of_bonding": 2, "is_polar": false, "nearest_neighbours_Å": {"Bi–S": 2.81, "Bi–Bi": 3.01}, "neighbours": {"Bi1": "3 Bi at 3.02 Å and 3 S at 3.42 Å", "Bi2": "3 Bi at 3.01 Å [trigonal pyramid]", "Bi3": "6 S (3 at 2.81 and 3 at 2.99 Å) [BiS₆ octahedron, angles 84 to 100°]", "Bi4": "3 Bi at 3.02 Å [trigonal pyramid]", "S1": "6 Bi at 2.99 Å [SBi₆ octahedron]", "S2": "6 Bi (3 at 2.81 and 3 at 3.42 Å) [SBi₆ octahedron, uneven bonds, angles 78 to 100°]"}, "lowest_mixture_of_other_formulas": [{"formula": "Bi", "share_of_atoms": 0.545}, {"formula": "Bi2S3", "space_group": "Pnma", "share_of_atoms": 0.455, "formation_energy_eV_per_atom": -0.454, "structure_is_from": "the Materials Project"}], "energy_above_that_mixture_meV_per_atom": 37}, "structure": {"cell": {"a": 4.306, "c": 63.286}, "sites": [["Bi", "6c", 0, 0, 0.084], ["Bi", "6c", 0, 0, 0.1801], ["Bi", "6c", 0, 0, 0.3596], ["Bi", "6c", 0, 0, 0.4443], ["S", "3a", 0, 0, 0], ["S", "6c", 0, 0, 0.2864]], "relaxed_in": "r²SCAN+rVV10", "before_relaxation": {"source": "a calculated one, made by putting other elements into a structure from the Materials Project or the Crystallography Open Database and relaxing it with the learned potential PET-OMat", "space_group": "R-3m", "cell": {"a": 4.347, "c": 64.305}, "sites": [["Bi", "6c", 0, 0, 0.085], ["Bi", "6c", 0, 0, 0.1799], ["Bi", "6c", 0, 0, 0.3594], ["Bi", "6c", 0, 0, 0.445], ["S", "3a", 0, 0, 0], ["S", "6c", 0, 0, 0.2869]]}}, "notes_on_the_results": {"notes": ["DFT reaches this structure both by itself and after a learned potential has taken the relaxation's first steps. No distortion of lower symmetry was looked for, except any that an order of spins or orbitals brings, so the crystal may be unstable against one.", "The values with spin–orbit coupling rest on a further run, with no atom moved. All the others leave it out. In our tests on four compounds of Pb, formation energies lay 0.12 eV per atom below measured enthalpies on average without the coupling, and 0.03 below with it. The states vary steeply with energy near the Fermi level, so their average can be far from the density at that level itself.", "The strongest bonds, judged by their lengths, form layers, and the shortest contact between those is Bi–Bi at 3.65 Å.", "No moments survive from a start with parallel spins.", "It has no gap, as the valence and conduction bands overlap, by at least 0.06 eV.", "With spin–orbit coupling it has no gap, as the valence and conduction bands overlap by at least 0.34 eV. Without it there is none, as they overlap by at least 0.06 eV. The two overlaps come from different k-points, so a change in them needn't all be the coupling's.", "Its bands, in r²SCAN+rVV10, touch or overlap only slightly, and that functional can close a real gap.", "No value is given for the states at the Fermi level or the Sommerfeld coefficient, since the k-mesh may be too coarse for them."]}, "run_times": {"relaxation_and_ground_state": ["r²SCAN+rVV10 single point, 4 runs (11 atoms, 49 k-points): from 8 s (spin-polarised, light settings) to 20 s (spin-polarised) on 4 vCPUs (Intel Xeon), summing to 49 s.", "r²SCAN+rVV10 relaxation, 5 runs (11 atoms): from 9 s (49 k-points, 6 steps) to 45 s (49 k-points, 9 steps) on 4 vCPUs, summing to 1.8 min.", "r²SCAN+rVV10 single point with band energies, 5 runs (11 atoms, 100 k-points): from 17 s (bands at 50 k-points) to 52 s (bands at 270 k-points) on 4 vCPUs, summing to 2.8 min.", "r²SCAN+rVV10 single point with density of states (11 atoms, 64 k-points, 512-point k-mesh for the density of states): 46 s on 4 vCPUs (Intel Xeon Platinum 8488C).", "r²SCAN+rVV10+SOC single point with density of states (11 atoms, 64 k-points, 512-point k-mesh for the density of states): 17 s on 16 vCPUs (AMD EPYC).", "r²SCAN+rVV10+SOC single point with band energies (11 atoms, 64 k-points, bands at 10 k-points): 28 s on 4 vCPUs (AMD EPYC 9R45).", "Together these used 31 vCPU-minutes."]}}